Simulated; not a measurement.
{"series": "Grain boundaries in Co (fcc): the misorientation of the (310) twin, on other planes through [001]", "what_changes": "the plane's inclination to (310)", "about": "These values are gathered from the members' own records, and the series may have further members that aren't given here. A pair of members is compared in the methods that have both. The methods disagree on it if two put it in opposite orders, each by more than any stated margin, and it's otherwise too close to tell if one is within that margin. Signs are counted likewise. A percentage is null where the mean size is within the margin. Agreement between methods doesn't show that they're right.", "quantities": [{"quantity": "the boundary's energy, in J/m²", "methods_and_checks": ["DFT at 0 K in the DFT code, on the lowest form that a search with potentials found, but for any that was set aside. The parted faces keep the boundary's repeat, with no larger reconstruction, and may keep part of the boundary. This sort missed its lab check, of clean boundaries in metals. The median of three of our higher-energy boundaries stood for a polycrystal. The energies were measured hot, and ours are at 0 K. Works of separation are unchecked."], "members": [{"member": "0.0°, Σ5 (310)[001] symmetric tilt boundary"}, {"member": "18.4°, Σ5 (430)/(100)[001] asymmetric tilt boundary"}, {"member": "45.0°, Σ5 (210)[001] symmetric tilt boundary"}]}, {"quantity": "the work of separation, in J/m²", "methods_and_checks": ["DFT at 0 K in the DFT code, on the lowest form that a search with potentials found, but for any that was set aside. The parted faces keep the boundary's repeat, with no larger reconstruction, and may keep part of the boundary. This sort missed its lab check, of clean boundaries in metals. The median of three of our higher-energy boundaries stood for a polycrystal. The energies were measured hot, and ours are at 0 K. Works of separation are unchecked."], "members": [{"member": "0.0°, Σ5 (310)[001] symmetric tilt boundary"}, {"member": "18.4°, Σ5 (430)/(100)[001] asymmetric tilt boundary"}, {"member": "45.0°, Σ5 (210)[001] symmetric tilt boundary"}]}, {"quantity": "the excess volume, in Å³/Å²", "methods_and_checks": ["DFT at 0 K in the DFT code, on the lowest form that a search with potentials found, but for any that was set aside. The parted faces keep the boundary's repeat, with no larger reconstruction, and may keep part of the boundary. This sort missed its lab check, of clean boundaries in metals. The median of three of our higher-energy boundaries stood for a polycrystal. The energies were measured hot, and ours are at 0 K. Works of separation are unchecked."], "members": [{"member": "0.0°, Σ5 (310)[001] symmetric tilt boundary"}, {"member": "18.4°, Σ5 (430)/(100)[001] asymmetric tilt boundary"}, {"member": "45.0°, Σ5 (210)[001] symmetric tilt boundary"}]}]}